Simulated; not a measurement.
{"formula": "Y2FeNi2", "space_group": "Immm", "property": "magnetic ground state among collinear orders", "method": {"name": "r²SCAN", "program": "dft", "known_error": "On metals of V to Ni other than oxides and halides in our tests, it told rightly whether a magnet has a net moment or is an antiferromagnet in 82 of 96, made strong magnets' net moments 14% too large on average, and gave moments to 13 of 22 that have no magnetic order. Its competing phases and elements may have used any of our builds. Put on one zero, their energies agreed within 0.13 meV per atom in nine of ten, but about one magnetic run in fifty ended in another state."}, "notes": ["The moments are spins alone, and a site's is that within a sphere whose radius is about 0.4 of its atom's shortest bond.", "r²SCAN puts the magnetic metals Cr, Fe and Co too low in energy beside many of their compounds, so one that has been made can seem unstable, most of all where that element is among its competing phases.", "Plain r²SCAN's moments in the antiferromagnetic metals that we tested were about right where the measured ones are large, but 1 to 2 μB too high where those are about 2 μB or less. Plain r²SCAN also gives moments, small or large, to many metals that have no magnetic order."], "caution": "Some of these results are doubtful; see the notes after them.", "values": {"magnetic_order": "antiferromagnetic", "kind_of_order_is_decided_in_this_method": true, "net_moment_μB_per_formula_unit": 0.0, "site_moments_μB": {"Y": [0.05, -0.05], "Fe": [2.84, -2.84], "Ni": [0.47, -0.47]}, "list_of_orders": [{"order": "the ground state's order (spins opposed in none of the Fe–Fe pairs at 3.97 Å, none at 5.39 Å and all at 5.42 Å)", "energy_meV_per_magnetic_atom": -108}, {"order": "spins opposed in none of the Fe–Fe pairs at 3.97 Å, all at 5.39 Å and half at 5.42 Å", "energy_meV_per_magnetic_atom": -42}, {"order": "parallel spins", "energy_meV_per_magnetic_atom": 0}, {"order": "spins opposed in all of the Fe–Fe pairs at 3.97 Å, all at 5.39 Å and half at 5.42 Å", "energy_meV_per_magnetic_atom": 147}]}, "structure": {"cell": {"a": 3.971, "b": 5.415, "c": 8.485}, "sites": [["Y", "4i", 0, 0, 0.3023], ["Fe", "2b", 0, 0.5, 0.5], ["Ni", "4g", 0, 0.2474, 0]], "relaxed_in": "r²SCAN", "starting_structure": "a calculated one from the Alexandria database"}, "ground_state": {"method": "r²SCAN", "program": "dft", "energy_above_hull_meV_per_atom": 44}, "notes_on_the_results": {"notes": ["By their coarse meshes of k-points, the list's energies can be several meV off.", "Spins are parallel out to 3.97 Å, and opposed in 4/5 of the Fe–Fe pairs at 5.41 Å and in none at 6.72 Å. The spins form alternating (001) layers, 4.2 Å apart.", "This is the lowest state found from seven collinear starts. The list's distances and energies, per Fe, are from rougher runs with fewer k-points, on the structure relaxed from parallel spins. With the two compared states relaxed and with the full k-points, this state lies 112 meV per Fe below parallel spins. The list leaves out further states, from +162 up."]}}